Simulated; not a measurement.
{"formula": "Rb3Cu8Se6", "space_group": "C2/m", "property": "orbital make-up of the electronic states", "method": {"name": "r²SCAN, with Löwdin's projections of the states", "program": "our DFT code", "known_error": "In our tests on 61 crystals, our DFT code and VASP agreed within 0.05 eV on a centre and 1 point on a share nine times in ten, but another choice of orbitals often changes a share by 10 to 60% of itself, and typically moves a centre by 0.1 eV, or by 0.3 for an early metal's d and 0.7 for a metal's p."}, "notes": ["Our DFT code projects the states on free atoms' orbitals, made orthogonal by Löwdin's method, and our own script averages over energy, so counts and shares are approximate.", "A shell's centre is the mean energy of the middle 80% of its filled states, over all its element's atoms, and its marks are the means around their 10% and 90% points. Its count includes its share of the bonds, so a formally empty shell has one too.", "Energies are from the Fermi level, and states are counted down to −12 eV, or −17 for Rb 4p and Se 4p. A shell may have gaps between its marks, so its centre is a mean and needn't be a level. Weight in a distant band can pull a mark far out, and the centre too.", "Densities of states are of both spins, and are converged to about 5%, except beside narrow peaks and in dips. Those at the Fermi level are averaged over about 0.1 eV, so beside a steep edge they take in its tail.", "The empty d shell of Rb isn't projected on, though those of Ca, Sr and Ba are. So the other atoms' figures take in part of that weight, and can read up to about a fifth higher than they would beside one of those three.", "The rest of the states lies in shells that aren't named, such as most elements' outer s, or in no orbital, as between the atoms. Most metals' empty p shells aren't projected on, so their neighbours' counts and shares take in part of that weight.", "These states are calculated without spin–orbit coupling, which would split Rb 4p and Se 4p."], "values": {"filled_shells": {"Rb 4p": {"electrons_per_atom": 6.0, "centre_eV": -11.88, "lower_mark_eV": -12.1, "upper_mark_eV": -11.6}, "Cu 3d": {"electrons_per_atom": 9.8, "centre_eV": -2.38, "lower_mark_eV": -4.0, "upper_mark_eV": -1.1}, "Se 4p": {"electrons_per_atom": 5.0, "centre_eV": -3.51, "lower_mark_eV": -5.6, "upper_mark_eV": -0.7}}, "states_at_the_fermi_level_per_eV_per_atom": 0.32, "mean_states_per_eV_per_atom_in_ranges_from_the_fermi_level": {"−1.5 to 0 eV": 0.79, "−0.3 to 0 eV": 0.41, "0 to 0.3 eV": 0.2, "0 to 1.5 eV": 0.068}, "shares_at_the_fermi_level_percent": {"Se 4p": 54, "Cu 3d": 43, "the rest": 4}, "states_at_the_fermi_level_per_eV_per_atom_of_its_element": {"Cu 3d": 0.29, "Se 4p": 0.49}}, "structure": {"cell": {"a": 18.469, "b": 3.989, "c": 10.248, "beta": 106.89}, "sites": [["Rb", "2a", 0, 0, 0], ["Rb", "4i", 0.1903, 0, 0.303], ["Cu", "4i", 0.0181, 0, 0.6357], ["Cu", "4i", 0.1975, 0, 0.9109], ["Cu", "4i", 0.3954, 0, 0.2177], ["Cu", "4i", 0.4232, 0, 0.4677], ["Se", "4i", 0.1531, 0, 0.6501], ["Se", "4i", 0.3383, 0, 0.9795], ["Se", "4i", 0.4642, 0, 0.7082]], "relaxed_in": "r²SCAN", "starting_structure": "a measured one from the Crystallography Open Database"}, "ground_state": {"method": "r²SCAN", "program": "our DFT code", "energy_above_hull_meV_per_atom": 17, "magnetic_order": "none"}, "notes_on_the_results": {"notes": ["Within 1.5 eV of the Fermi level the density of states, per eV and atom and averaged over about 0.1 eV, is highest (1.22) at −1.00 eV. Unaveraged, it is under 0.002, as in a gap or a very light band, from about +0.28 to +0.88 eV."]}, "run_times": {"this_property": ["Our DFT code, r²SCAN single point with density of states (17 atoms, 324 k-points, 2,023-point k-mesh for the density of states): 6.1 min on 16 vCPUs (AMD EPYC)."]}}